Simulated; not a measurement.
{"formula": "C13H17ClN2O3S", "space_group": "P-1", "property": "relaxed structure and formation energy", "method": {"name": "r²SCAN+rVV10", "program": "dft", "known_error": "On molecular and organic crystals with hydrogen in our tests, none with a Hubbard U, it put 14 formation energies 0.1 eV per atom below their measured enthalpies, and made volumes 5% too small, on average. Its competing phases and elements may have used any of our builds. Put on one zero, their energies agreed within 0.13 meV per atom in nine of ten, but about one magnetic run in fifty ended in another state."}, "notes": ["The hull is built from a list of measured and predicted phases of these elements, in the same method. Most of those were relaxed by a learned potential and then loosely by DFT, which in a few left the potential's cell as it was.", "The formation energy leaves out zero-point energy, which matters with so much hydrogen, and in our tests those of compounds rich in N–H bonds lay 0.06 to 0.19 eV per atom below their measured enthalpies.", "The cohesive energy is relative to free atoms, and not to free molecules.", "An organic compound can lie far above the hull and still keep, since its bonds change only over high barriers.", "The groups are judged by their atoms' distances, and leave out bonds to metals.", "A label such as C1 counts that element's sites, in the structure's order.", "The formation energy is relative to graphite, H₂ molecules, O₂ molecules, N₂ molecules, orthorhombic S₈ and Cl₂ molecules.", "Our list of phases has no other structure of this formula, so none was compared.", "In a crystal of molecules, the gap in r²SCAN+rVV10 was typically 35 to 45% narrower than by G₀W₀ in our tests."], "values": {"formation_energy_eV_per_atom": -0.239, "energy_above_hull_meV_per_atom": 218, "cohesive_energy_eV_per_atom": 4.63, "band_gap_eV": 2.38, "gap_is_direct": false, "least_direct_gap_eV": 2.4, "density_g_per_cm3": 1.56, "volume_Å3_per_atom": 9.14, "magnetic_order": "none", "covalent_groups_of_non_metals_per_formula_unit": {"C13H17ClN2O3S": 1}, "dimensions_of_bonding": 0, "is_polar": false, "nearest_neighbours_Å": {"H–N": 1.02, "C–H": 1.08, "C–O": 1.22, "C–N": 1.34, "C–C": 1.39, "C–S": 1.68, "C–Cl": 1.82}, "neighbours": {"C1 and C2": "2 H at 1.09 to 1.10 Å (106 to 107° apart) and 2 C at 1.51 to 1.52 Å (C–C–C 113 to 114°)", "C3": "2 H at 1.09 Å (110° apart), 1 C at 1.51 Å and 1 Cl at 1.82 Å (C–C–Cl 111°)", "C4": "1 O at 1.22 Å, 1 N at 1.38 Å and 1 C at 1.51 Å", "C5": "2 N at 1.34 and 1.38 Å (115° apart) and 1 S at 1.68 Å", "C6": "2 C at 1.39 and 1.41 Å and 1 N at 1.40 Å", "C7 and C11": "1 O at 1.36 Å and 2 C at 1.39 to 1.41 Å", "C8, C10 and C12": "1 H at 1.08 Å and 2 C at 1.39 Å (C–C–C 120 to 121°)", "C9 and C13": "3 H at 1.08 to 1.09 Å and 1 O at 1.42 to 1.43 Å", "H1, H3, H4, H5, H6, H7, H9, H10, H11, H12, H13, H14, H15, H16 and H17": "1 C at 1.08 to 1.10 Å", "H2": "1 N at 1.02 Å, facing 1 S at 2.36 Å (N–H···S 161°)", "H8": "1 N at 1.03 Å, facing 1 O at 1.81 Å (N–H···O 139°)", "O1": "1 C at 1.22 Å", "O2 and O3": "2 C at 1.36 to 1.43 Å (117° apart)", "N1 and N2": "1 H at 1.02 to 1.03 Å and 2 C at 1.34 to 1.40 Å (C–N–C 129 to 132°)", "S": "1 C at 1.68 Å", "Cl": "1 C at 1.82 Å"}, "lowest_mixture_of_other_formulas": [{"formula": "C", "share_of_atoms": 0.331}, {"formula": "H2O", "space_group": "R-3", "share_of_atoms": 0.243, "formation_energy_eV_per_atom": -1.067, "structure_is_from": "the Materials Project"}, {"formula": "NH4Cl", "space_group": "P-43m", "share_of_atoms": 0.162, "formation_energy_eV_per_atom": -0.706, "structure_is_from": "the Materials Project"}, {"formula": "(NH4)2S", "space_group": "Fm-3m", "share_of_atoms": 0.112, "formation_energy_eV_per_atom": -0.377, "structure_is_from": "OQMD"}, {"formula": "CH4", "space_group": "I-43m", "share_of_atoms": 0.101, "formation_energy_eV_per_atom": -0.258, "structure_is_from": "the Materials Project"}, {"formula": "(NH4)2S5", "space_group": "P2_1/c", "share_of_atoms": 0.051, "formation_energy_eV_per_atom": -0.3, "structure_is_from": "the Materials Project"}], "energy_above_that_mixture_meV_per_atom": 218}, "structure": {"cell": {"a": 7.37, "b": 9.052, "c": 10.654, "alpha": 98.73, "beta": 99.39, "gamma": 100.93}, "sites": [["C", "2i", 0.0061, 0.1918, 0.0469], ["C", "2i", 0.028, 0.7143, 0.8323], ["C", "2i", 0.0564, 0.2849, 0.9465], ["C", "2i", 0.0819, 0.81, 0.7345], ["C", "2i", 0.1498, 0.7702, 0.511], ["C", "2i", 0.2792, 0.0102, 0.4371], ["C", "2i", 0.3086, 0.1697, 0.4781], ["C", "2i", 0.3296, 0.9524, 0.322], ["C", "2i", 0.3348, 0.3747, 0.6527], ["C", "2i", 0.3797, 0.2676, 0.4005], ["C", "2i", 0.4045, 0.0522, 0.2469], ["C", "2i", 0.4267, 0.2099, 0.2848], ["C", "2i", 0.4825, 0.8501, 0.1109], ["H", "2i", 0.0489, 0.651, 0.0835], ["H", "2i", 0.0412, 0.6073, 0.6061], ["H", "2i", 0.0812, 0.2135, 0.8619], ["H", "2i", 0.098, 0.3742, 0.2141], ["H", "2i", 0.1213, 0.8956, 0.9989], ["H", "2i", 0.117, 0.1312, 0.0735], ["H", "2i", 0.1405, 0.653, 0.8563], ["H", "2i", 0.1902, 0.9834, 0.6069], ["H", "2i", 0.2749, 0.4498, 0.5942], ["H", "2i", 0.2924, 0.3891, 0.7461], ["H", "2i", 0.3109, 0.8303, 0.2936], ["H", "2i", 0.3483, 0.767, 0.0946], ["H", "2i", 0.3986, 0.3901, 0.4304], ["H", "2i", 0.4206, 0.1698, 0.8075], ["H", "2i", 0.4888, 0.4019, 0.666], ["H", "2i", 0.4817, 0.286, 0.2238], ["H", "2i", 0.4581, 0.1611, 0.9758], ["O", "2i", 0.1174, 0.9502, 0.7559], ["O", "2i", 0.2625, 0.2174, 0.594], ["O", "2i", 0.4577, 0.0035, 0.1341], ["N", "2i", 0.0907, 0.7232, 0.6182], ["N", "2i", 0.2054, 0.9217, 0.5214], ["S", "2i", 0.1448, 0.6319, 0.3848], ["Cl", "2i", 0.274, 0.4296, 0.009]], "relaxed_in": "r²SCAN+rVV10", "before_relaxation": {"source": "a measured one from the Crystallography Open Database", "space_group": "P-1", "cell": {"a": 7.688, "b": 9.151, "c": 10.939, "alpha": 98.54, "beta": 97.79, "gamma": 101.49}, "sites": [["C", "2i", 0.0121, 0.1934, 0.0585], ["C", "2i", 0.023, 0.7127, 0.8254], ["C", "2i", 0.0613, 0.2829, 0.9581], ["C", "2i", 0.0807, 0.8075, 0.7303], ["C", "2i", 0.1519, 0.7704, 0.5122], ["C", "2i", 0.2808, 0.0095, 0.4394], ["C", "2i", 0.3107, 0.1667, 0.4804], ["C", "2i", 0.3261, 0.9539, 0.3261], ["C", "2i", 0.3311, 0.3658, 0.6535], ["C", "2i", 0.3809, 0.2645, 0.4051], ["C", "2i", 0.3987, 0.0544, 0.2529], ["C", "2i", 0.4243, 0.2088, 0.2918], ["C", "2i", 0.4729, 0.8592, 0.1128], ["H", "2i", 0.0353, 0.6681, 0.0668], ["H", "2i", 0.0536, 0.6261, 0.6099], ["H", "2i", 0.0743, 0.2142, 0.8851], ["H", "2i", 0.0857, 0.363, 0.2127], ["H", "2i", 0.0948, 0.8856, 0.9765], ["H", "2i", 0.1092, 0.1445, 0.0826], ["H", "2i", 0.1163, 0.6599, 0.8494], ["H", "2i", 0.1954, 0.9713, 0.5927], ["H", "2i", 0.287, 0.4296, 0.6003], ["H", "2i", 0.2904, 0.3825, 0.7325], ["H", "2i", 0.3081, 0.85, 0.2991], ["H", "2i", 0.3646, 0.7875, 0.1157], ["H", "2i", 0.399, 0.3686, 0.4312], ["H", "2i", 0.4311, 0.1522, 0.826], ["H", "2i", 0.4604, 0.3895, 0.6671], ["H", "2i", 0.4708, 0.2752, 0.2416], ["H", "2i", 0.4957, 0.1587, 0.9693], ["O", "2i", 0.118, 0.9453, 0.7508], ["O", "2i", 0.2652, 0.2108, 0.5949], ["O", "2i", 0.4449, 0.0081, 0.1391], ["N", "2i", 0.0907, 0.7225, 0.6168], ["N", "2i", 0.2068, 0.9201, 0.5228], ["S", "2i", 0.1495, 0.635, 0.3904], ["Cl", "2i", 0.2674, 0.4244, 0.0108]]}}, "measured": ["Measured at 298 K: a = 7.688 Å, b = 9.151 Å, c = 10.939 Å, α = 98.54°, β = 97.79° and γ = 101.49° (Yusof et al., Acta Crystallographica E, 2011; COD 2231805). The relaxed volume is 8.0% smaller. In the measured cell, the relaxed fractional coordinates put every atom but H within 0.14 Å of its measured place, and every H within 0.32 Å. A measured place of H is often rough, above all where it was found with X-rays, which hardly see H and put it too near the atom that it is bonded to."], "notes_on_the_results": {"notes": ["DFT reaches this structure both by itself and after a learned potential has taken the relaxation's first steps. No distortion of lower symmetry was looked for, except any that an order of spins or orbitals brings, so the crystal may be unstable against one.", "Its volume ends 8% smaller than in the measured structure from which it began. The calculation leaves out thermal and zero-point expansion.", "The strongest bonds, judged by their lengths, form separate C₁₃H₁₇O₃N₂SCl groups, and the shortest contact between those is H–H at 2.17 Å. Between atoms other than H it is O–O at 3.02 Å.", "No moments survive from a start with parallel spins.", "The band gap is indirect, from the zone-boundary point k = (0.5, 0, −0.5) to Γ. The least direct gap lies at Γ. Here k is in the reciprocal axes of the conventional cell."]}, "run_times": {"relaxation_and_ground_state": ["The learned potential PET-MAD, first guess at the structure, which DFT may not use (74 atoms): 80 s on 4 vCPUs (AMD EPYC).", "r²SCAN+rVV10 single point, 2 runs (74 atoms, spin-polarised): 10 s (12 k-points) and 18 s (18 k-points) on 16 vCPUs (AMD EPYC).", "r²SCAN+rVV10 relaxation, 5 runs (74 atoms): from 8 s (18 k-points, 2 steps) to 88 s (12 k-points, 14 steps) on 16 vCPUs, summing to 3.6 min.", "r²SCAN+rVV10 single point with band energies, 2 runs (74 atoms, 18 k-points): 21 s (bands at 15 k-points) and 22 s (bands at 81 k-points) on 16 vCPUs.", "Together these used 81 vCPU-minutes."]}}